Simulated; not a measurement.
{"formula": "SrIr2Al2", "space_group": "P4/nmm", "property": "plasma frequency and Fermi velocity", "method": {"name": "r²SCAN", "program": "The DFT code and BoltzTraP2 26.3.1", "known_error": "In our tests on 28 metals, its plasma frequencies missed the measured ones by 13% in the median and were mostly too high, most of all in the magnets Fe and FeSn, at 1.7 and 2.6 times the measured."}, "notes": ["BoltzTraP2 interpolated the bands from 276 irreducible k-points. The sums over the Fermi surface are at 300 K, without spin–orbit coupling. The plasma frequency is Drude's, unscreened. All electrons are taken to have one mean free path λ, which isn't calculated. Correlations that make electrons heavier are left out."], "values": {"plasma_frequency_eV": 3.84, "rms_fermi_velocity_1e5_m_per_s": 5.57, "resistivity_times_mean_free_path_1e-16_ohm_m2": 19.8, "lowest_plasma_frequency_eV": 2.48, "highest_plasma_frequency_eV": 4.36, "resistivity_times_mean_free_path_along_best_axis_1e-16_ohm_m2": 15.5, "resistivity_times_mean_free_path_along_worst_axis_1e-16_ohm_m2": 44.4}, "structure": {"origin_choice": 2, "cell": {"a": 4.306, "c": 10.224}, "sites": [["Sr", "2c", 0.25, 0.25, 0.2412], ["Ir", "2a", 0.75, 0.25, 0], ["Ir", "2c", 0.25, 0.25, 0.6275], ["Al", "2b", 0.75, 0.25, 0.5], ["Al", "2c", 0.25, 0.25, 0.881]], "relaxed_in": "r²SCAN", "starting_structure": "a calculated one from the Open Quantum Materials Database"}, "ground_state": {"method": "r²SCAN", "program": "dft", "energy_above_hull_meV_per_atom": 50, "magnetic_order": "none"}, "notes_on_the_results": {"notes": ["The plasma frequency is 4.36 eV in the ab plane and 2.48 along c, with a root mean square of 3.84. On their own k-mesh, these sums have 0.34 states per eV and atom at the Fermi level.", "The resistivity times λ is 15.5 × 10⁻¹⁶ Ω m² in the ab plane and 44.4 along c, with a harmonic mean of 19.8."]}, "run_times": {"this_property": ["r²SCAN single point with band energies (10 atoms, 256 k-points, bands at 50 k-points): 17 s on 4 vCPUs (AMD EPYC).", "r²SCAN single point with band energies, 4 runs (10 atoms, 256 k-points): from 10 s (bands at 126 k-points) to 13 s (bands at 320 k-points) on 16 vCPUs (AMD EPYC), summing to 43 s.", "BoltzTraP2, band interpolation and Boltzmann transport, 3 runs (10 atoms, 7 bands): from 5 s (50 irreducible k-points) to 5 s (276 irreducible k-points) on 4 vCPUs (AMD EPYC), summing to 15 s.", "Together these used 14 vCPU-minutes."]}}